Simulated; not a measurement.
{"material": "BiAl₀.₅Sc₀.₅O₃/AgNbO₃ on BiAl₀.₅Sc₀.₅O₃(001)", "family": "junctions of perovskite oxides", "design": {"substrate": "BiAl0.5Sc0.5O3", "face": "001", "first": "BiAl0.5Sc0.5O3", "second": "AgNbO3"}, "junction": "BiAl₀.₅Sc₀.₅O₃/AgNbO₃ on BiAl₀.₅Sc₀.₅O₃(001)", "structure": "perovskite", "substrate": "BiAl₀.₅Sc₀.₅O₃", "face": "(001)", "method": {"program": "dft", "version": "0.2.0 for most permittivities and relaxations of superlattices", "settings": "PAW at 520 eV. Each layer is relaxed in r²SCAN as a strained bulk crystal. Its band edges are those of a dielectric-dependent hybrid, which is PBE0 with its share of exact exchange set once to the inverse of the layer's electronic permittivity in r²SCAN. r²SCAN adds the shifts from a finer k-mesh and from spin–orbit coupling. The potentials at the atoms of an r²SCAN superlattice line up the two layers, whose middles are held while the interfaces relax, and the barriers are the mean of its two interfaces'."}, "check_against_measurements": {"summary": "The barrier for holes was compared with five measured junctions (Schafranek et al., 2011; Treske et al., 2015; Baniecki et al., 2017; Kim et al., 2019; Hoffmann et al., 2026), which are too few for a verdict. Two of the five are photoemission values that their authors think 0.3 and 0.4 eV too small, and two more junctions were left out since laboratories disagree. Its mean error was 0.58 eV in a value, more than the measured values' mean size of 0.34 eV, and 0.43 eV in a change between two junctions, which beats predicting no change (0.73 eV) only through one of the five. Two barriers calculated as 1.1 eV were measured as 0.16 and 0.30 eV, and one calculated as −0.54 eV as 0.15 eV. HSE06, which hadn't been chosen beforehand, did better on the same five, with 0.37 eV in a value and 0.16 eV in a change. The barrier for electrons did worse than predicting no change, with a mean error of 1.2 eV on six junctions, whose values were derived from valence offsets and gaps, or from tunnelling fits that their authors call underestimates (Kim et al., 2017 and 2019; Cho et al., 2021). Alloys and the gaps are unchecked.", "properties": {"barrier for holes": {"bar": "missed, with too few cases, an error in a change of 0.43 eV, against a bar of 0.35 and 0.73 for predicting no change, and an error in a value of 0.58 eV, against a bar of 0.17", "least_change_taken_as_resolved": "0.75 eV"}}, "failed": {"barrier for electrons": "an error in a change of 0.83 eV, against a bar of 0.13 and 0.27 for predicting no change"}}, "warnings": "An alloy is one small ordered cell, the interfaces are undoped, and the atoms don't vibrate. Whether a layer could be grown, or would relax its strain, separate or take another structure, is untested. Each bulk layer keeps a centre of inversion, so a ferroelectric is calculated unpolarised. The superlattice's free planes can polarise. In five junctions with a titanate, barring their moves in the plane changed the r²SCAN line-up by up to 0.05 eV. Relaxed in the DFT code's r²SCAN, eleven alloys' lattice constants lay from 0.1% below to 0.8% above the interpolated ones, so an alloy's strains can be out by that much. Two B cations in equal amounts are in rock-salt order, whose gap may be far from a random alloy's. The layers share an AO plane at one interface and a BO₂ plane at the other, and the barriers are the mean of the two. Those planes leave no charge even where the cations' valences differ, so any electron gas is left out.", "definitions": "The barrier for electrons is the second layer's conduction edge less the first's, and that for holes is the first's valence edge less the second's. Of the four methods, the last is the result, and the only one that the check against measurements speaks of. The substrate only sets the lattice in the plane. Strain is positive under tension, against a lattice that in an alloy is interpolated linearly between calculated ones.", "barriers_from_the_first_layer_into_the_second_eV": {"r²SCAN": {"electrons": -1.666, "holes": 0.118}, "HSE06": {"electrons": -1.588, "holes": 0.425}, "dielectric-dependent hybrid": {"electrons": -1.626, "holes": 0.156}, "that hybrid with spin–orbit coupling": {"electrons": -1.041, "holes": 0.06}}, "calculated_alignment": "between straddling and staggered, as one barrier is under 0.1 eV", "layers": [{"material": "BiAl₀.₅Sc₀.₅O₃", "is_an_ordered_model_of_an_alloy": true, "strains_along_the_cell_vectors_in_the_plane_percent": [0.0, 0.0], "principal_strains_in_the_plane_percent": [-0.0, -0.0], "strain_along_the_growth_percent": -0.04, "mean_bonds_A": {"Al–O": 1.93, "Sc–O": 2.105}, "mean_B_O_B_angles_degrees": {"in the plane": 150.8, "across the plane": 151.0}, "electronic_permittivity_r2scan": 6.18, "share_of_exact_exchange": 0.162, "orbitals_of_the_edges_r2scan": {"valence": {"O 2s": 0.006, "O 2p": 0.828, "Sc 3d": 0.007, "Bi 6s": 0.145}, "conduction": {"O 2s": 0.134, "O 2p": 0.163, "Sc 4s": 0.006, "Sc 3d": 0.089, "Bi 6p": 0.603}}, "gap_eV": {"r²SCAN": 3.009, "HSE06": 3.631, "dielectric-dependent hybrid": 3.709, "that hybrid with spin–orbit coupling": 3.158}, "structure_before_relaxing_A": {"symbols": ["O", "O", "O", "O", "O", "O", "O", "O", "O", "O", "O", "O", "Al", "Sc", "Sc", "Al", "Bi", "Bi", "Bi", "Bi"], "cell": [[5.523, 0.0, 0.0], [0.0, 5.523, 0.0], [0.0, 0.0, 7.811]], "positions": [[1.242675, 1.518825, -0.195268], [4.004175, 1.242675, 0.195268], [1.518825, 4.280325, -0.195268], [4.280325, 4.004175, 0.195268], [0.276161, 0.0, 1.95275], [2.485339, 2.7615, 1.95275], [1.242675, 1.518825, 4.100768], [4.004175, 1.242675, 3.710232], [1.518825, 4.280325, 4.100768], [4.280325, 4.004175, 3.710232], [-0.276161, 0.0, 5.85825], [3.037661, 2.7615, 5.85825], [0.0, 0.0, 0.0], [2.7615, 2.7615, 0.0], [0.0, 0.0, 3.9055], [2.7615, 2.7615, 3.9055], [2.7615, 0.0, 1.95275], [0.0, 2.7615, 1.95275], [2.7615, 0.0, 5.85825], [0.0, 2.7615, 5.85825]]}, "structure_after_relaxing_A": {"symbols": ["O", "O", "O", "O", "O", "O", "O", "O", "O", "O", "O", "O", "Al", "Sc", "Sc", "Al", "Bi", "Bi", "Bi", "Bi"], "cell": [[5.523, 0.0, 0.0], [0.0, 5.523, 0.0], [-0.019033, 0.0, 7.807502]], "positions": [[1.005604, 1.598786, 7.492041], [3.972043, 1.088526, 0.381877], [1.531923, 4.434474, 7.425625], [4.498362, 3.924214, 0.315461], [0.486954, 0.107972, 1.865499], [2.265029, 2.869472, 2.038251], [1.201027, 1.672974, 4.285628], [3.776621, 1.162714, 3.58829], [1.727345, 4.360286, 4.219212], [4.30294, 3.850026, 3.521874], [5.017012, -0.107972, 5.942002], [3.238937, 2.653528, 5.76925], [-0.0, -0.0, -0.0], [2.7615, 2.7615, 0.0], [-0.009517, -0.0, 3.903751], [2.751983, 2.7615, 3.903751], [2.791924, -0.214702, 2.003742], [-0.039941, 2.546798, 1.900008], [2.712043, 0.214702, 5.803759], [0.020907, 2.976202, 5.907493]]}}, {"material": "AgNbO₃", "is_an_ordered_model_of_an_alloy": false, "strains_along_the_cell_vectors_in_the_plane_percent": [-0.58, -0.58], "principal_strains_in_the_plane_percent": [-0.58, -0.58], "strain_along_the_growth_percent": 0.53, "mean_bonds_A": {"Nb–O": 1.991}, "mean_B_O_B_angles_degrees": {"in the plane": 158.1, "across the plane": 163.6}, "electronic_permittivity_r2scan": 7.23, "share_of_exact_exchange": 0.138, "orbitals_of_the_edges_r2scan": {"valence": {"O 2p": 0.424, "Ag 4d": 0.575}, "conduction": {"Nb 4d": 0.999}}, "gap_eV": {"r²SCAN": 1.461, "HSE06": 2.468, "dielectric-dependent hybrid": 2.24, "that hybrid with spin–orbit coupling": 2.177}, "structure_before_relaxing_A": {"symbols": ["O", "O", "O", "O", "O", "O", "O", "O", "O", "O", "O", "O", "Nb", "Nb", "Nb", "Nb", "Ag", "Ag", "Ag", "Ag"], "cell": [[5.523, 0.0, 0.0], [0.0, 5.523, 0.0], [0.0, 0.0, 7.883279]], "positions": [[1.242675, 1.518825, -0.197081], [4.004175, 1.242675, 0.197081], [1.518825, 4.280325, -0.197081], [4.280325, 4.004175, 0.197081], [0.276152, 0.0, 1.97082], [2.485348, 2.7615, 1.97082], [1.242675, 1.518825, 4.13872], [4.004175, 1.242675, 3.744559], [1.518825, 4.280325, 4.13872], [4.280325, 4.004175, 3.744559], [-0.276152, 0.0, 5.912459], [3.037652, 2.7615, 5.912459], [0.0, 0.0, 0.0], [2.7615, 2.7615, 0.0], [0.0, 0.0, 3.941639], [2.7615, 2.7615, 3.941639], [2.7615, 0.0, 1.97082], [0.0, 2.7615, 1.97082], [2.7615, 0.0, 5.912459], [0.0, 2.7615, 5.912459]]}, "structure_after_relaxing_A": {"symbols": ["O", "O", "O", "O", "O", "O", "O", "O", "O", "O", "O", "O", "Nb", "Nb", "Nb", "Nb", "Ag", "Ag", "Ag", "Ag"], "cell": [[5.523, 0.0, 0.0], [0.0, 5.523, 0.0], [0.0, 0.0, 7.897708]], "positions": [[1.153078, 1.605512, 7.697901], [3.914578, 1.155988, 0.199807], [1.608422, 4.367012, 7.697901], [4.369922, 3.917488, 0.199807], [0.278184, 0.057514, 1.974427], [2.483316, 2.819014, 1.974427], [1.153078, 1.605512, 4.148661], [3.914578, 1.155988, 3.749047], [1.608422, 4.367012, 4.148661], [4.369922, 3.917488, 3.749047], [5.244816, -0.057514, 5.923281], [3.039684, 2.703986, 5.923281], [0.0, 0.0, -0.0], [2.7615, 2.7615, -0.0], [0.0, 0.0, 3.948854], [2.7615, 2.7615, 3.948854], [2.760963, -0.048512, 1.974427], [0.000537, 2.712988, 1.974427], [2.762037, 0.048512, 5.923281], [-0.000537, 2.810012, 5.923281]]}}], "superlattice": {"thicknesses_A": {"AgNbO₃": 21.7, "BiAl₀.₅Sc₀.₅O₃": 25.4}, "atoms_held": [1, 3, 6, 8, 11, 14, 17, 20, 23, 26, 29, 31, 34, 36, 39, 42, 45, 48, 51, 53, 56, 59, 63, 66, 70, 73, 76, 79, 82, 85, 89, 92, 95, 98, 102, 105, 108, 111, 115, 118], "structure_before_relaxing_A": {"symbols": ["O", "O", "O", "O", "O", "O", "O", "O", "O", "O", "O", "O", "O", "O", "O", "O", "O", "O", "O", "O", "O", "O", "O", "O", "O", "O", "O", "O", "O", "O", "O", "O", "O", "Nb", "Nb", "Nb", "Nb", "Nb", "Nb", "Nb", "Nb", "Nb", "Nb", "Nb", "Ag", "Ag", "Ag", "Ag", "Ag", "Ag", "Ag", "Ag", "Ag", "Ag", "Ag", "O", "O", "O", "O", "O", "O", "O", "O", "O", "O", "O", "O", "O", "O", "O", "O", "O", "O", "O", "O", "O", "O", "O", "O", "O", "O", "O", "O", "O", "O", "O", "O", "O", "O", "O", "O", "O", "O", "O", "Al", "Al", "Al", "Sc", "Sc", "Sc", "Sc", "Sc", "Sc", "Sc", "Al", "Al", "Al", "Bi", "Bi", "Bi", "Bi", "Bi", "Bi", "Bi", "Bi", "Bi", "Bi", "Bi", "Bi", "Bi"], "cell": [[5.523, 0.0, 0.0], [0.0, 5.523, 0.0], [-0.061857, 0.0, 47.093079]], "positions": [[1.091221, 1.605512, 46.893272], [1.153078, 1.605512, 7.697901], [1.153078, 1.605512, 15.595609], [3.914578, 1.155988, 8.097515], [3.914578, 1.155988, 15.995223], [1.546565, 4.367012, 46.893272], [1.608422, 4.367012, 7.697901], [1.608422, 4.367012, 15.595609], [4.369922, 3.917488, 8.097515], [4.369922, 3.917488, 15.995223], [0.278184, 0.057514, 1.974427], [0.278184, 0.057514, 9.872135], [0.278184, 0.057514, 17.769843], [2.483316, 2.819014, 1.974427], [2.483316, 2.819014, 9.872135], [2.483316, 2.819014, 17.769843], [1.153078, 1.605512, 4.148661], [1.153078, 1.605512, 12.046369], [1.153078, 1.605512, 19.944077], [3.914578, 1.155988, 3.749047], [3.914578, 1.155988, 11.646755], [3.914578, 1.155988, 19.544463], [1.608422, 4.367012, 4.148661], [1.608422, 4.367012, 12.046369], [1.608422, 4.367012, 19.944077], [4.369922, 3.917488, 3.749047], [4.369922, 3.917488, 11.646755], [4.369922, 3.917488, 19.544463], [5.244816, 5.465486, 5.923281], [5.244816, 5.465486, 13.820989], [3.039684, 2.703986, 5.923281], [3.039684, 2.703986, 13.820989], [3.039684, 2.703986, 21.718697], [0.0, 0.0, -0.0], [0.0, 0.0, 7.897708], [0.0, 0.0, 15.795416], [2.7615, 2.7615, 7.897708], [2.7615, 2.7615, 15.795416], [0.0, 0.0, 3.948854], [0.0, 0.0, 11.846562], [0.0, 0.0, 19.74427], [2.7615, 2.7615, 3.948854], [2.7615, 2.7615, 11.846562], [2.7615, 2.7615, 19.74427], [2.760963, 5.474488, 1.974427], [2.760963, 5.474488, 9.872135], [2.760963, 5.474488, 17.769843], [0.000537, 2.712988, 1.974427], [0.000537, 2.712988, 9.872135], [0.000537, 2.712988, 17.769843], [2.762037, 0.048512, 5.923281], [2.762037, 0.048512, 13.820989], [-0.000537, 2.810012, 5.923281], [-0.000537, 2.810012, 13.820989], [-0.000537, 2.810012, 21.718697], [1.019879, 1.598786, 23.355112], [1.000846, 1.598786, 31.162614], [0.981813, 1.598786, 38.970116], [3.967285, 1.088526, 24.05245], [3.948252, 1.088526, 31.859952], [3.929219, 1.088526, 39.667454], [3.972043, 1.088526, 0.381877], [1.546198, 4.434474, 23.288696], [1.527165, 4.434474, 31.096198], [1.508132, 4.434474, 38.9037], [4.493604, 3.924214, 23.986034], [4.474571, 3.924214, 31.793536], [4.455538, 3.924214, 39.601038], [4.498362, 3.924214, 0.315461], [0.482196, 0.107972, 25.536072], [0.463163, 0.107972, 33.343574], [0.44413, 0.107972, 41.151076], [2.260271, 2.869472, 25.708824], [2.241238, 2.869472, 33.516326], [2.222205, 2.869472, 41.323828], [1.196269, 1.672974, 27.956201], [1.177236, 1.672974, 35.763703], [1.158203, 1.672974, 43.571205], [3.771863, 1.162714, 27.258863], [3.75283, 1.162714, 35.066365], [3.733797, 1.162714, 42.873867], [1.722587, 4.360286, 27.889785], [1.703554, 4.360286, 35.697287], [1.684521, 4.360286, 43.504789], [4.298182, 3.850026, 27.192447], [4.279149, 3.850026, 34.999949], [4.260116, 3.850026, 42.807451], [5.031287, 5.415028, 21.805073], [5.012254, 5.415028, 29.612575], [4.993221, 5.415028, 37.420077], [4.974188, 5.415028, 45.227579], [3.234179, 2.653528, 29.439823], [3.215146, 2.653528, 37.247325], [3.196113, 2.653528, 45.054827], [-0.004758, -0.0, 23.670573], [-0.023791, -0.0, 31.478075], [-0.042824, -0.0, 39.285577], [2.756742, 2.7615, 23.670573], [2.737709, 2.7615, 31.478075], [2.718676, 2.7615, 39.285577], [2.7615, 2.7615, 0.0], [-0.014275, -0.0, 27.574324], [-0.033308, -0.0, 35.381826], [-0.052341, -0.0, 43.189328], [2.747225, 2.7615, 27.574324], [2.728192, 2.7615, 35.381826], [2.709159, 2.7615, 43.189328], [2.787166, 5.308298, 25.674315], [2.768133, 5.308298, 33.481817], [2.7491, 5.308298, 41.289319], [5.478301, 2.546798, 25.570581], [5.459268, 2.546798, 33.378083], [5.440235, 2.546798, 41.185585], [2.726318, 0.214702, 21.66683], [2.707285, 0.214702, 29.474332], [2.688252, 0.214702, 37.281834], [2.669219, 0.214702, 45.089336], [0.016149, 2.976202, 29.578066], [-0.002884, 2.976202, 37.385568], [-0.021917, 2.976202, 45.19307]]}, "structure_after_relaxing_A": {"symbols": ["O", "O", "O", "O", "O", "O", "O", "O", "O", "O", "O", "O", "O", "O", "O", "O", "O", "O", "O", "O", "O", "O", "O", "O", "O", "O", "O", "O", "O", "O", "O", "O", "O", "Nb", "Nb", "Nb", "Nb", "Nb", "Nb", "Nb", "Nb", "Nb", "Nb", "Nb", "Ag", "Ag", "Ag", "Ag", "Ag", "Ag", "Ag", "Ag", "Ag", "Ag", "Ag", "O", "O", "O", "O", "O", "O", "O", "O", "O", "O", "O", "O", "O", "O", "O", "O", "O", "O", "O", "O", "O", "O", "O", "O", "O", "O", "O", "O", "O", "O", "O", "O", "O", "O", "O", "O", "O", "O", "O", "Al", "Al", "Al", "Sc", "Sc", "Sc", "Sc", "Sc", "Sc", "Sc", "Al", "Al", "Al", "Bi", "Bi", "Bi", "Bi", "Bi", "Bi", "Bi", "Bi", "Bi", "Bi", "Bi", "Bi", "Bi"], "cell": [[5.523, 0.0, 0.0], [0.0, 5.523, 0.0], [-0.061857, 0.0, 47.093079]], "positions": [[1.041338, 1.51132, 46.641171], [1.153078, 1.605512, 7.697901], [1.1448, 1.587628, 15.553521], [3.914578, 1.155988, 8.097515], [3.90332, 1.139249, 15.984335], [1.476674, 4.363068, 46.612098], [1.608422, 4.367012, 7.697901], [1.622444, 4.376308, 15.615175], [4.369922, 3.917488, 8.097515], [4.370748, 3.874324, 16.01386], [0.384295, 0.088067, 2.002544], [0.278184, 0.057514, 9.872135], [0.274834, 0.08067, 17.769814], [2.393845, 2.920752, 2.067037], [2.483316, 2.819014, 9.872135], [2.438294, 2.709229, 17.752435], [1.145144, 1.603112, 4.21371], [1.153078, 1.605512, 12.046369], [1.190384, 1.495126, 20.063278], [3.937041, 1.163375, 3.699299], [3.914578, 1.155988, 11.646755], [3.875017, 1.062527, 19.562131], [1.628584, 4.390972, 4.23465], [1.608422, 4.367012, 12.046369], [1.594138, 4.303527, 19.936164], [4.397189, 3.925569, 3.74203], [4.369922, 3.917488, 11.646755], [4.374892, 3.866942, 19.444957], [5.197797, 5.481552, 5.936598], [5.244816, 5.465486, 13.820989], [3.058071, 2.713924, 5.938618], [3.039684, 2.703986, 13.820989], [3.124277, 2.639771, 21.620906], [-0.019946, 0.008207, 0.145422], [-0.0, 0.0, 7.897708], [-0.150207, -0.041772, 15.847732], [2.7615, 2.7615, 7.897708], [2.611251, 2.767197, 15.740977], [0.041386, -0.147661, 4.034062], [-0.0, 0.0, 11.846562], [-0.055534, 0.075023, 19.80588], [2.734338, 2.608833, 3.932674], [2.7615, 2.7615, 11.846562], [2.783203, 2.873374, 19.673129], [2.812336, 5.372691, 1.964767], [2.760963, 5.474488, 9.872135], [2.673011, 5.51853, 17.750911], [-0.033568, 2.641049, 1.969439], [0.000537, 2.712988, 9.872135], [-0.007218, 2.655491, 17.762497], [2.774856, 0.039125, 5.957067], [2.762037, 0.048512, 13.820989], [-0.042235, 2.767312, 5.948737], [-0.000537, 2.810012, 13.820989], [0.005203, 2.867867, 21.849063], [1.188872, 1.460794, 23.298954], [1.000846, 1.598786, 31.162614], [0.989235, 1.591339, 38.947301], [3.948004, 1.027809, 23.828994], [3.948252, 1.088526, 31.859952], [3.93432, 1.088907, 39.644799], [3.851317, 0.976932, 0.181127], [1.634766, 4.481619, 23.501658], [1.527165, 4.434474, 31.096198], [1.510327, 4.429336, 38.884368], [4.444935, 3.978963, 24.101859], [4.474571, 3.924214, 31.793536], [4.459843, 3.916195, 39.578118], [4.554182, 3.776824, 0.139664], [0.440523, 0.118021, 25.552822], [0.463163, 0.107972, 33.343574], [0.443518, 0.089435, 41.099969], [2.273812, 2.933258, 25.731638], [2.241238, 2.869472, 33.516326], [2.23202, 2.864851, 41.285702], [1.212933, 1.703534, 27.947696], [1.177236, 1.672974, 35.763703], [1.179843, 1.637408, 43.501716], [3.816239, 1.219309, 27.27477], [3.75283, 1.162714, 35.066365], [3.737443, 1.153865, 42.834476], [1.755964, 4.396216, 27.881093], [1.703554, 4.360286, 35.697287], [1.679078, 4.350164, 43.418432], [4.358432, 3.842352, 27.219139], [4.279149, 3.850026, 34.999949], [4.276155, 3.817461, 42.786526], [5.20083, 5.32558, 21.724215], [5.01329, 5.409059, 29.616136], [4.993221, 5.415028, 37.420077], [4.967326, 5.354751, 45.119682], [3.234545, 2.694116, 29.452683], [3.215146, 2.653528, 37.247325], [3.181444, 2.622127, 45.014554], [0.017641, -0.033308, 23.668648], [-0.023791, 0.0, 31.478075], [-0.045246, -0.001382, 39.260568], [2.768333, 2.798316, 23.653258], [2.737709, 2.7615, 31.478075], [2.720008, 2.75399, 39.265503], [2.745003, 2.789996, 0.063189], [-0.0244, 0.057371, 27.576416], [-0.033308, 0.0, 35.381826], [-0.042465, -0.001337, 43.113639], [2.767612, 2.771861, 27.598585], [2.728192, 2.7615, 35.381826], [2.694567, 2.759492, 43.144026], [2.715246, 5.270802, 25.627651], [2.768133, 5.308298, 33.481817], [2.72487, 5.296065, 41.260966], [5.467616, 2.642357, 25.647682], [5.459268, 2.546798, 33.378083], [5.431486, 2.548362, 41.152516], [2.677836, 0.312006, 21.986956], [2.701227, 0.216617, 29.479164], [2.688252, 0.214702, 37.281834], [2.648701, 0.287311, 45.009226], [0.006939, 3.00299, 29.587537], [-0.002884, 2.976202, 37.385568], [-0.104096, 3.026837, 45.11326]]}}, "run_times": ["r²SCAN relaxation of a strained layer in the DFT code, 4 runs (20 atoms): 35 to 84 s each on 16 vCPUs (AMD EPYC, Intel Xeon).", "r²SCAN bands and permittivity of a strained layer in the DFT code, 2 runs (20 atoms): 90 to 110 s each on 16 vCPUs (AMD EPYC, Intel Xeon).", "r²SCAN, HSE06, dielectric-dependent hybrid and spin–orbit levels of a strained layer in the DFT code, 2 runs (20 atoms): 75 to 140 s each on 16 vCPUs (AMD EPYC, Intel Xeon).", "r²SCAN relaxation of the superlattice (120 atoms): 733 s on 16 vCPUs (Intel Xeon)."]}